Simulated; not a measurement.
{"formula": "EuGa2As2O7", "space_group": "R32", "property": "effective masses", "method": {"name": "r²SCAN without spin–orbit coupling or phonons, as the bare bands' conductivity masses, averaged over each edge's carriers at 300 K", "program": "The DFT code and BoltzTraP2 26.3.1", "known_error": "We have no test on magnets or on bands as narrow as its holes', whose masses depend strongly on the functional, and whose real carriers often hop as small polarons."}, "notes": ["A carrier's mass is the harmonic mean over directions.", "The distance to the next band is the least at one k-point, among the states within 0.1 eV of the edge.", "A density-of-states mass is that of one band with both spins which would hold as many carriers.", "Spin–orbit coupling on its heavy atoms can change the masses markedly.", "The moments are held in their order, which a real crystal may have lost at 300 K. Another order, even of nearly the same energy, can halve or double a heavy mass.", "Values are capped at 50 mₑ. A heavier mass is only rough, and the interpolation's noise can make it far too light.", "r²SCAN puts europium's filled 4f states too high, so the holes here may be theirs where a real crystal's aren't.", "Coordinates of k are in the reciprocal axes of the conventional cell.", "The remaining notes are on the crystal's structure and ground state.", "r²SCAN can make the volume of a compound of divalent Eu 5% too small.", "r²SCAN puts europium's filled 4f states too high, so the real gap may be much wider than r²SCAN's.", "r²SCAN can choose the wrong magnetic order, or give one to a crystal that really has none."], "caution": "Some of these results are doubtful; see the notes after them.", "values": {"electron_mass_mₑ": 1.7, "electron_masses_by_direction_mₑ": {"in the ab plane": 1.2, "along c": 27}, "electron_density_of_states_mass_mₑ": 3.6, "effective_density_of_conduction_states_at_300_K_per_cm3": 1.7e+20, "conduction_bottom_at": "near k = (0.32, 0.35, 0.71)", "distance_to_the_next_conduction_band_of_its_spin_eV": 0.77, "distance_to_the_conduction_bottom_of_the_other_spin_eV": 0.05, "hole_mass_mₑ": "over 50", "hole_masses_by_direction_mₑ": {"in the ab plane": "over 50", "along c": "over 50"}, "hole_density_of_states_mass_mₑ": "over 50", "valence_top_at": "Γ", "distance_to_the_next_valence_band_of_its_spin_eV": 0.0, "distance_to_the_valence_top_of_the_other_spin_eV": "over 3"}, "structure": {"cell": {"a": 5.255, "c": 24.206}, "sites": [["Eu", "3a", 0, 0, 0], ["Ga", "6c", 0, 0, 0.4271], ["As", "6c", 0, 0, 0.231], ["O", "3b", 0, 0, 0.5], ["O", "18f", 0.0212, 0.3989, 0.9356]], "relaxed_in": "r²SCAN", "starting_structure": "a calculated one from the Alexandria database"}, "ground_state": {"method": "r²SCAN", "program": "dft", "energy_above_hull_meV_per_atom": 48, "magnetic_order": "ferromagnetic", "kind_of_order_is_decided_in_this_method": false}, "notes_on_the_results": {"notes": ["Holes, whose edge lies at Γ: 690 mₑ in the ab plane and 2200 along c, with a harmonic mean of 900. Their density-of-states mass, that of one band with both spins which would hold as many carriers as all their valleys do, is 53 mₑ. At the edge's own wavevector, the next band of its spin lies 0.02 eV lower. Among the states within 0.1 eV of the edge, that vertical distance falls to zero. The other spin's edge lies about 3.79 eV lower.", "The gap of these bands, 0.65 eV, is well under HSE06's, 2.71, so their edges may be other states than the real ones, or have other shapes.", "The remaining notes are on the crystal's structure and ground state.", "The magnetic order is undecided, since the lowest states are too close to rank with confidence."]}, "run_times": {"this_property": ["r²SCAN single point with band energies, 5 runs (12 atoms, 196 k-points, spin-polarised): from 14 s (bands at 35 k-points) to 60 s (bands at 320 k-points) on 16 vCPUs (AMD EPYC), summing to 2.9 min.", "r²SCAN single point with band energies (12 atoms, 196 k-points, bands at 1 k-point, spin-polarised): 23 s on 4 vCPUs (AMD EPYC).", "BoltzTraP2, band interpolation and Boltzmann transport (12 atoms, 9 bands, 300 irreducible k-points): 7 s on 4 vCPUs (AMD EPYC).", "Together these used 48 vCPU-minutes."]}}